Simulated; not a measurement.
{"formula": "BaBi6O4(PO4)4", "space_group": "P-1", "property": "lattice thermal conductivity", "of": {"temperature_K": 300}, "method": {"name": "the phonons' Boltzmann equation with three-phonon, four-phonon and isotope scattering, and wave-like tunnelling between branches, on forces from r²SCAN", "program": "The DFT code, phono3py 4.13 and FourPhonon 1.3, with our own scripts for the force constants", "known_error": "In our test of r²SCAN near 300 K on 7 crystals with such strongly damped phonons, it was typically a factor of 1.4 from the measured value, and mostly too low."}, "notes": ["The conductivity is a mean over directions, for the perfect lattice as it is at 0 K, whether or not that survives to this temperature.", "The force constants were fitted to the forces in 142 randomly displaced supercells, with Born charges found by perturbation theory with r²SCAN.", "The strongest bonds set the cubic forces' share, which says little of a loosely held atom.", "The carriers' medians are weighted by the heat that each mode carries, and that of the free path needn't be the product of the other two. These medians follow whichever modes still carry the heat, so more scattering can raise them.", "Branches are counted from the lowest at each wavevector.", "The phonons' mesh has 175 wavevectors, and a listed mode's share of the heat is that of all its equivalent wavevectors together. The modes nearest Γ also stand for the longer waves that the mesh misses, so their shares, and those of the lowest frequencies, depend on the mesh. The four-phonon rates are sampled at random, so the lifetime and share of a mode that is scattered mostly that way can be far off.", "Tunnelling between branches is in the conductivity, and is left out of the shares of the heat and of the medians.", "An element's sites are numbered in the order in which the structure lists them.", "Wavevectors q are in the reciprocal axes of the conventional cell.", "The vibrations are calculated without spin–orbit coupling, which can shift them with such heavy atoms.", "The remaining notes are on the crystal's structure and ground state.", "With spin–orbit coupling a gap in r²SCAN is usually too narrow, so it needn't be nearer the real one than the gap without."], "caution": "Some of these results are doubtful; see the notes after them.", "values": {"conductivity_W_per_m_K": 0.9, "conductivity_by_axis_W_per_m_K": {"a": 1.0, "b": 0.79, "c": 0.86}, "principal_conductivities_W_per_m_K": [0.75, 0.85, 1.1], "isotopically_pure_conductivity_W_per_m_K": 0.9, "conductivity_in_100_nm_grains_W_per_m_K": 0.84, "conductivity_by_axis_within_one_100_nm_grain_W_per_m_K": {"a": 0.92, "b": 0.75, "c": 0.8}, "frequency_below_which_heat_is_carried_in_100_nm_grains_cm-1": {"50%": 46, "90%": 359}, "percent_of_heat_by_the_lowest_three_branches_in_100_nm_grains": 46, "lattice_thermal_diffusivity_mm2_per_s": 0.42, "isochoric_heat_capacity_MJ_per_m3_K": 2.15, "heat_carriers": {"median_free_path_nm": 4.6, "median_speed_km_per_s": 1.7, "median_lifetime_ps": 3.1, "percent_of_heat_capacity_that_carries_half_the_heat": 0.76}, "frequency_below_which_heat_is_carried_cm-1": {"50%": 40, "90%": 305}, "percent_of_heat_by_frequency_cm-1": {"0 to 100": 76, "100 to 200": 10, "200 to 300": 4, "300 to 400": 3, "400 to 500": 2, "500 to 600": 4, "over 600": 2}, "percent_of_heat_by_branch": {"1": 21, "2": 19, "3": 12, "4": 9, "5": 3, "6": 1, "7 to 93": 35}, "modes_that_carry_the_most_heat": [{"branch": 1, "at": "q = (0, 0, 1/5)", "equivalent_wavevectors": 2, "frequency_cm-1": 17, "speed_km_per_s": 2.5, "lifetime_ps": 19, "percent_of_heat": 4.5}, {"branch": 3, "at": "q = (1/7, 0, 0)", "equivalent_wavevectors": 2, "frequency_cm-1": 28, "speed_km_per_s": 3.9, "lifetime_ps": 8.6, "percent_of_heat": 4.5}, {"branch": 1, "at": "q = (1/7, 0, 0)", "equivalent_wavevectors": 2, "frequency_cm-1": 14, "speed_km_per_s": 2.0, "lifetime_ps": 28, "percent_of_heat": 3.9}, {"branch": 2, "at": "q = (1/7, 0, −1/5)", "equivalent_wavevectors": 2, "frequency_cm-1": 25, "speed_km_per_s": 2.5, "lifetime_ps": 11, "percent_of_heat": 2.5}, {"branch": 3, "at": "q = (0, 0, 1/5)", "equivalent_wavevectors": 2, "frequency_cm-1": 27, "speed_km_per_s": 3.3, "lifetime_ps": 5.7, "percent_of_heat": 2.3}, {"branch": 4, "at": "q = (1/7, −1/5, 0)", "equivalent_wavevectors": 2, "frequency_cm-1": 39, "speed_km_per_s": 3.3, "lifetime_ps": 4.8, "percent_of_heat": 2.2}, {"branch": 1, "at": "q = (0, 1/5, 0)", "equivalent_wavevectors": 2, "frequency_cm-1": 20, "speed_km_per_s": 1.9, "lifetime_ps": 14, "percent_of_heat": 2.1}, {"branch": 2, "at": "q = (1/7, −1/5, 1/5)", "equivalent_wavevectors": 2, "frequency_cm-1": 26, "speed_km_per_s": 2.3, "lifetime_ps": 10, "percent_of_heat": 2.1}], "heat_capacity_weighted_anharmonic_linewidth_percent_of_frequency": 5.2, "cubic_forces_at_classical_thermal_displacements_percent_of_harmonic": 13, "four_phonon_percent_of_heat_carrying_phonons_scattering": 19, "tunnelling_percent_of_conductivity": 45}, "structure": {"cell": {"a": 7.075, "b": 7.676, "c": 9.205, "alpha": 107.59, "beta": 92.55, "gamma": 111.82}, "sites": [["Ba", "1a", 0, 0, 0], ["Bi", "2i", 0.2011, 0.6923, 0.6705], ["Bi", "2i", 0.3268, 0.1181, 0.5082], ["Bi", "2i", 0.4378, 0.7902, 0.0833], ["P", "2i", 0.0441, 0.2714, 0.7541], ["P", "2i", 0.3533, 0.408, 0.2632], ["O", "2i", 0.041, 0.7796, 0.4182], ["O", "2i", 0.1332, 0.8209, 0.1644], ["O", "2i", 0.1386, 0.2836, 0.2879], ["O", "2i", 0.1507, 0.5006, 0.8328], ["O", "2i", 0.1985, 0.1718, 0.7582], ["O", "2i", 0.3304, 0.902, 0.8994], ["O", "2i", 0.3634, 0.3384, 0.0897], ["O", "2i", 0.3925, 0.6314, 0.3204], ["O", "2i", 0.4411, 0.9676, 0.6326], ["O", "2i", 0.4828, 0.6243, 0.6434]], "relaxed_in": "r²SCAN", "starting_structure": "a measured one from the Crystallography Open Database"}, "ground_state": {"method": "r²SCAN", "program": "dft", "energy_above_hull_meV_per_atom": 0, "magnetic_order": "none"}, "notes_on_the_results": {"notes": ["The direction of the lowest principal value lies 40° from b.", "The conductivity would be 15% higher without four-phonon scattering, and unchanged in the relaxation-time approximation.", "Our own correction for the longest sound waves, which phono3py's mesh samples poorly, gives 9% of the conductivity.", "The grains' walls are taken to scatter every phonon. The conductivity in grains includes 0.40 W/(m K) of tunnelling, which was calculated again with the walls' scattering added to the modes' widths. The values by axis within one grain include tunnelling.", "Tunnelling isn't calculated again for the mean values without four-phonon scattering and with one isotope of each element, but is held at 0.40 W/(m K).", "By the fitted force constants, the lowest optical mode at Γ is 38 cm⁻¹, with 95% of its kinetic energy on Bi (72% on Bi3 and 20% on Bi1); and the lowest mode of the waves that double the cell, at q = (0, 0, 1/2), is 30 cm⁻¹, with 89% of its kinetic energy on Bi (43% on Bi3 and 29% on Bi1). Under 40 cm⁻¹ the fit can be off by tens of cm⁻¹, and can hide a weak instability. A mode can be low because its atoms are heavy, so these shares needn't show which atom is held most loosely.", "At 300 K its phonons are strongly damped. Heat then also shifts their frequencies, which is left out, and can change the value by a third or more.", "A separate calculation of its harmonic spectrum, by frozen waves, found no imaginary mode at its own wavevectors.", "The remaining notes are on the crystal's structure and ground state.", "Without spin–orbit coupling, a wide gap in r²SCAN of an oxide of Bi is typically within about 10% of the measured edge of absorption."]}, "run_times": {"this_property": ["Drawing of randomly displaced supercells: 6 s on 4 vCPUs (AMD EPYC).", "r²SCAN single point, 146 runs: from 8 s (93 atoms, 2 k-points) to 46 s (155 atoms, 4 k-points) on 16 vCPUs (AMD EPYC), summing to 47 min.", "r²SCAN DFPT permittivity and Born charges with their ground state (31 atoms, 24 k-points, further k-points of its own for the field's response): 29 s on 16 vCPUs (AMD EPYC).", "phono3py and FourPhonon, phonon Boltzmann transport with three-phonon scattering and randomly sampled four-phonon processes, after a fit of force constants to given forces (31 atoms, 175 three-phonon q-points): 28 min on 32 vCPUs (AMD EPYC).", "Together these used 28 vCPU-hours."]}}